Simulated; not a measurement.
{"formula": "Sr2FeTaO6", "space_group": "Fm-3m", "property": "orbital make-up of the electronic states", "method": {"name": "r²SCAN+U (U = 2.5 eV on Fe), with Löwdin's projections of the states", "program": "our DFT code", "known_error": "In our tests on eleven compounds of Cr to Ni, VASP's U, which acts on other orbitals than our DFT code's, gave the d states 1 to 9 points more of the valence edge, in one made the lowest empty state another band's, and moved the d states' centre up by up to 0.4 eV and the anion's p down by up to 0.6 in the five where those were compared, while another choice of orbitals often changes a share by 10 to 60% of itself."}, "notes": ["Our DFT code projects the states on free atoms' orbitals, made orthogonal by Löwdin's method, and our own script averages over energy, so counts and shares are approximate.", "A shell's centre is the mean energy of the middle 80% of its filled states, over all its element's atoms, and its marks are the means around their 10% and 90% points. Its count includes its share of the bonds, so a formally empty shell has one too.", "What a shell has below the lowest energy that is counted, as in the 2s bands of N, O and F, is left out, so its count can be short.", "Energies are from the valence-band top, and states are counted down to −12 eV. A shell may have gaps between its marks, so its centre is a mean and needn't be a level. Weight in a distant band can pull a mark far out, and the centre too.", "The U lowers the filled states of the shell that it acts on and raises the empty ones, so these figures depend on its size.", "The shares of the highest filled and the lowest empty state are means over any states that are degenerate with them. Those within 0.3 eV can differ, since a flatter band nearby can outweigh that state.", "The rest of the states lies in shells that aren't named, such as most elements' outer s, or in no orbital, as between the atoms. Most metals' empty p shells aren't projected on, so their neighbours' counts and shares take in part of that weight.", "The empty d shell of Sr is projected on for the shares, and not for the counts.", "The d shell of Sr is wide enough to take in part of the neighbours' states, so its weight in the filled states can be too high.", "These states are calculated without spin–orbit coupling, which would split Ta 5d.", "The remaining notes are on the crystal's structure and ground state.", "In our tests on oxides, the gap in r²SCAN with a U missed measured ones by 0.5 eV on average, and was about as often too wide as too narrow.", "r²SCAN+U can choose the wrong magnetic order, or give one to a crystal that really has none."], "caution": "The crystal's structure or ground state is in some doubt; see the notes after the results.", "structure": {"cell": {"a": 7.959}, "sites": [["Sr", "8c", 0.25, 0.25, 0.25], ["Fe", "4a", 0, 0, 0], ["Ta", "4b", 0.5, 0.5, 0.5], ["O", "24e", 0.252, 0, 0]], "relaxed_in": "r²SCAN+U (U = 2.5 eV on Fe)", "starting_structure": "a calculated one from the Materials Project"}, "values": {"filled_shells": {"Fe 3d": {"electrons_per_atom": 5.6, "centre_eV": -5.46, "lower_mark_eV": -6.6, "upper_mark_eV": -1.4}, "Ta 5d": {"electrons_per_atom": 2.4, "centre_eV": -3.77, "lower_mark_eV": -5.1, "upper_mark_eV": -2.4}, "O 2p": {"electrons_per_atom": 5.1, "centre_eV": -2.26, "lower_mark_eV": -4.7, "upper_mark_eV": -0.5}}, "shares_within_0.3_eV_of_the_valence_band_top_percent": {"O 2p": 82, "Fe 3d": 12, "Ta 5d": 1, "Sr 4d": 1, "the rest": 4}, "shares_within_0.3_eV_of_the_conduction_band_bottom_percent": {"Fe 3d": 81, "Ta 5d": 10, "O 2p": 6, "Sr 4d": 2, "the rest": 1}, "shares_of_the_highest_filled_state_percent": {"O 2p": 83, "Fe 3d": 12, "Ta 5d": 1, "the rest": 3}, "shares_of_the_lowest_empty_state_percent": {"Fe 3d": 79, "Ta 5d": 13, "O 2p": 4, "Sr 4d": 3, "the rest": 2}}, "ground_state": {"method": "r²SCAN+U", "program": "our DFT code", "energy_above_hull_meV_per_atom": 7, "magnetic_order": "antiferromagnetic"}, "notes_on_the_results": {"notes": ["The remaining notes are on the crystal's structure and ground state.", "The crystal lies 7 meV per atom above another structure of this formula, one from the Materials Project in space group P2_1/c."]}, "run_times": {"this_property": ["Our DFT code, r²SCAN+U single point with density of states, 2 runs (20 atoms, 6×6×6 k-mesh, 12×12×12 k-mesh for the density of states, spin-polarised): 1.7 to 2.1 min each on 16 vCPUs (Intel Xeon).", "Of these, the runs added for the analysis of the shells (methods run: r²SCAN+U) used 34 vCPU-minutes.", "Of these, the runs added for the analysis of the band edges (methods run: r²SCAN+U) used 28 vCPU-minutes.", "A calculation may also rest on runs that weren't added for it."]}}